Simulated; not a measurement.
{"material": "amorphous SiO₂/largely crystalline HfO₂ with an oxide layer of 75% Ba and 25% Nb", "family": "dipole layers between amorphous silica and largely crystalline hafnia", "design": {"dopant": "Nb", "codopant": "Ba", "share": 75}, "added_cations_1e14_per_cm2": {"Ba": 5.44, "Nb": 1.81}, "method": "Learned potentials made this structure. NEP89 quenched the two films, and PET-MAD relaxed them, and then, with every mass set to 25 u, melted the middle of the stack at 5000 K, held it at 3200 K for 4.5 ps, cooled it to 1400 K in 9 ps and then to 100 K, and relaxed it. r²SCAN at 500 eV (PAW, Γ point, dipole correction) then relaxed it for up to 12 steps, towards 0.12 eV/Å. Atoms tagged 0 stayed where the potentials put them, and those tagged 2 moved as one body. The undoped stacks' and crystalline oxides' values were calculated beforehand in the DFT code, with the same PAW files. A threshold shift is the vacuum step of a blank, which is the same stack with a layer of HfO₂, less this stack's.", "check_against_measurements": "This method missed its check: for six elements, differences between mean shifts were 0.32 V off, where 0.25 was allowed and predicting no change gives 0.44. That supports a large change's direction, and not its size. The other quantities are unchecked. No measured shift was compared for Ba. No measured shift was compared for Nb.", "limits": "There is no silicon channel, gate metal or fixed charge, and the layer was put at the interface by hand. The potentials have no explicit long-range electrostatics. PET-MAD's energies favour large dipoles more than r²SCAN's do, so it probably exaggerates differences between layers. The slab's free faces can set its gap. The melt's height is fixed by an assumed volume for each oxide, which the added thickness mostly repeats.", "note": "This is one small glass. Its step scatters from glass to glass by 0.6 to 1.2 V, depending on the layer, so only the mean of many is a prediction. A state's shares are as the DFT code divides it among the atoms, and another division would give other shares.", "zero_of_the_shifts": "The blank only adds HfO₂ to HfO₂, which should shift nothing, yet its vacuum step lies 0.26 ± 0.05 V from that of the stack with no layer, for an unknown cause. So the zero of these shifts is unsure by about that much, and those from the blank were mostly more negative than the measured ones.", "threshold_shift_of_all_cells_V": {"mean": -1.18, "standard_error": 0.075, "cells": 127, "mean_from_the_stack_with_no_layer": -0.92}, "r2SCAN": {"vacuum_step_hafnia_less_silica_eV": -0.817, "slab_gap_eV": 4.182, "highest_filled_state_shares": {"O": 0.95, "Si": 0.01, "Hf": 0.03, "Nb": 0.0, "Ba": 0.01}, "lowest_empty_state_shares": {"O": 0.35, "Si": 0.0, "Hf": 0.12, "Nb": 0.51, "Ba": 0.01}, "threshold_shift_V": -0.776, "largest_force_left_eV_per_angstrom": 0.069, "dopants": {"Ba": {"effective_coordination_number": 5.52, "oxygen_bond_angstrom": 2.711, "share_of_its_oxygens_on_Si": 0.44, "share_of_its_oxygens_on_Hf": 0.56}, "Nb": {"effective_coordination_number": 4.52, "oxygen_bond_angstrom": 1.915, "share_of_its_oxygens_on_Si": 0.2, "share_of_its_oxygens_on_Hf": 0.6}}, "Si_O_Si_bridges": 43, "oxygens_on_one_Si": 10, "O_O_bonds": 0}, "structure_from_the_learned_potentials": {"cell_angstrom": [10.5, 10.5, 30.0], "elements": "O O O Si O Si O Si O O O Si Si O Si O Si O O Si O O O Si Si O O O Si Si O Si O Si O Si O Si O Si O O Si O Si O O O O Si O O O O O O O O O O Si O Si O Si O O O O O Si O O O O O Hf O Hf Hf Hf Hf O O O O Hf O O Hf O O Hf O O Hf O O Hf O O O Hf O O O O Hf O Hf Hf O O O Hf O Hf O Hf O Hf O O Hf O O O O O O O O O O Hf Hf O Hf O Hf O O Hf O Nb O O O Ba O Ba Ba O Ba O Nb O O O O Ba Ba O", "tags": "0001011001011100000101101101110001101010100110110100101011000011010100011111211122112121222222122211211121212212221112121112222121121121221221121111111111111111111", "positions_angstrom": [[5.747, 2.725, 7.807], [1.735, 3.892, 5.839], [0.318, 4.396, 7.985], [6.533, 2.746, 9.215], [6.294, 5.914, 7.667], [5.077, 3.482, 11.82], [1.48, 4.012, 10.509], [0.259, 4.372, 6.358], [9.318, 0.576, 5.577], [7.872, 5.451, 12.32], [5.131, 6.697, 5.572], [9.609, 9.049, 11.102], [0.614, 5.014, 9.538], [2.323, 0.958, 15.079], [8.843, 1.992, 6.237], [10.344, 5.91, 5.954], [7.461, 5.685, 8.769], [9.013, 8.357, 6.217], [1.593, 8.544, 7.941], [6.793, 10.316, 10.426], [6.5, 4.325, 5.616], [5.828, 9.204, 9.647], [0.34, 9.557, 15.286], [5.953, 2.95, 6.218], [1.645, 7.997, 9.444], [6.035, 7.433, 12.568], [3.918, 0.04, 8.804], [9.858, 5.446, 10.534], [9.37, 6.048, 12.009], [4.348, 8.989, 9.094], [9.634, 3.344, 5.747], [9.035, 6.769, 6.419], [1.346, 0.962, 8.609], [1.849, 3.385, 11.995], [5.968, 2.751, 12.919], [6.416, 5.857, 6.038], [0.45, 8.715, 10.26], [2.049, 9.017, 6.458], [7.032, 1.227, 9.564], [10.226, 0.905, 8.64], [6.944, 6.413, 10.134], [4.352, 7.884, 7.91], [3.193, 3.701, 6.567], [1.498, 6.391, 9.41], [6.515, 6.184, 11.715], [0.735, 9.336, 5.601], [3.114, 8.445, 10.106], [5.24, 5.111, 11.871], [9.304, 1.963, 7.806], [10.039, 1.335, 11.777], [8.743, 6.346, 7.992], [9.842, 10.011, 7.913], [1.657, 4.246, 13.326], [4.4, 3.028, 5.654], [8.258, 9.548, 10.382], [3.531, 5.275, 7.048], [5.401, 3.058, 10.311], [3.483, 3.041, 11.998], [7.236, 1.981, 5.902], [2.794, 10.474, 6.566], [9.833, 9.723, 6.313], [7.792, 6.409, 5.464], [1.982, 9.898, 15.306], [1.074, 1.922, 12.064], [3.943, 6.858, 6.674], [9.886, 1.216, 10.166], [7.516, 4.09, 9.086], [9.185, 7.692, 11.874], [2.828, 7.73, 5.86], [3.059, 2.506, 7.689], [2.815, 0.906, 7.918], [8.855, 2.14, 12.439], [0.723, 7.609, 18.605], [4.052, 2.103, 18.9], [9.446, 3.397, 14.752], [2.171, 8.101, 20.861], [0.501, 5.574, 24.106], [7.494, 7.583, 18.819], [2.744, 5.939, 16.987], [0.42, 1.756, 20.388], [2.252, 8.239, 23.001], [7.5, 5.575, 24.106], [9.427, 9.575, 17.777], [9.499, 4.787, 17.102], [7.502, 6.828, 22.523], [6.866, 0.025, 19.756], [9.25, 8.238, 23.004], [5.638, 2.676, 20.854], [7.499, 4.104, 22.718], [5.748, 2.988, 23.008], [0.5, 9.354, 22.719], [9.249, 4.427, 24.533], [7.502, 0.323, 24.112], [7.498, 1.577, 22.53], [3.796, 4.575, 18.056], [0.501, 0.322, 24.113], [5.755, 9.676, 24.534], [2.25, 4.425, 24.536], [0.365, 4.814, 14.952], [2.404, 2.7, 20.894], [7.503, 9.356, 22.715], [5.889, 7.923, 20.946], [7.354, 6.408, 20.354], [9.403, 0.462, 20.25], [5.745, 1.62, 24.485], [2.816, 9.041, 14.209], [2.249, 6.868, 24.474], [0.69, 6.622, 20.403], [5.75, 6.87, 24.476], [3.999, 5.575, 24.104], [3.905, 4.025, 19.923], [3.997, 4.102, 22.716], [9.248, 9.674, 24.536], [9.252, 1.618, 24.485], [10.199, 8.117, 16.562], [9.226, 8.011, 20.861], [8.427, 9.311, 19.466], [2.248, 1.615, 24.487], [2.266, 9.064, 18.818], [5.748, 4.429, 24.53], [3.771, 0.951, 20.393], [2.416, 5.52, 20.31], [4.019, 9.567, 19.745], [2.248, 2.985, 23.011], [0.5, 6.827, 22.521], [4.001, 6.828, 22.521], [2.253, 9.673, 24.532], [9.573, 5.495, 20.095], [9.253, 6.868, 24.478], [1.824, 0.359, 19.794], [7.374, 4.852, 19.067], [0.5, 1.575, 22.529], [1.889, 4.225, 16.103], [5.229, 5.554, 20.302], [9.248, 2.987, 23.01], [4.1, 7.245, 20.376], [3.997, 1.576, 22.529], [5.753, 8.239, 23.002], [0.265, 2.888, 18.77], [4.003, 0.322, 24.112], [4.005, 9.355, 22.718], [9.193, 2.927, 20.916], [7.49, 1.78, 20.303], [0.5, 4.102, 22.719], [7.681, 2.763, 14.115], [10.266, 5.893, 13.301], [7.695, 1.146, 14.925], [1.012, 6.634, 15.898], [7.675, 9.174, 13.796], [4.125, 6.201, 15.728], [3.939, 2.62, 16.317], [6.744, 5.966, 16.713], [10.006, 10.209, 12.207], [3.625, 0.316, 12.531], [6.173, 0.006, 11.876], [9.144, 4.081, 18.745], [3.445, 7.36, 18.438], [6.702, 3.762, 15.288], [2.26, 9.53, 16.91], [8.566, 7.618, 15.73], [3.467, 6.714, 13.412], [9.928, 1.408, 16.576], [8.101, 2.444, 18.489]]}, "structure_after_r2SCAN": {"cell_angstrom": [10.5, 10.5, 30.0], "elements": "O O O Si O Si O Si O O O Si Si O Si O Si O O Si O O O Si Si O O O Si Si O Si O Si O Si O Si O Si O O Si O Si O O O O Si O O O O O O O O O O Si O Si O Si O O O O O Si O O O O O Hf O Hf Hf Hf Hf O O O O Hf O O Hf O O Hf O O Hf O O Hf O O O Hf O O O O Hf O Hf Hf O O O Hf O Hf O Hf O Hf O O Hf O O O O O O O O O O Hf Hf O Hf O Hf O O Hf O Nb O O O Ba O Ba Ba O Ba O Nb O O O O Ba Ba O", "tags": "0001011001011100000101101101110001101010100110110100101011000011010100011111211122112121222222122211211121212212221112121112222121121121221221121111111111111111111", "positions_angstrom": [[5.747, 2.725, 7.807], [1.735, 3.892, 5.839], [0.318, 4.396, 7.985], [6.602, 2.701, 9.182], [6.294, 5.914, 7.667], [5.088, 3.392, 11.794], [1.444, 3.979, 10.445], [0.259, 4.372, 6.358], [9.318, 0.576, 5.577], [7.878, 5.446, 12.295], [5.131, 6.697, 5.572], [9.619, 9.029, 11.074], [0.598, 5.017, 9.518], [2.529, 0.942, 14.586], [8.843, 1.992, 6.237], [10.344, 5.91, 5.954], [7.461, 5.685, 8.769], [9.013, 8.357, 6.217], [1.593, 8.544, 7.941], [6.938, 10.276, 10.293], [6.5, 4.325, 5.616], [5.845, 9.215, 9.618], [0.662, 9.456, 14.835], [5.953, 2.95, 6.218], [1.666, 7.994, 9.445], [5.98, 7.4, 12.468], [3.918, 0.04, 8.804], [9.809, 5.461, 10.438], [9.371, 6.035, 11.94], [4.367, 8.987, 9.08], [9.634, 3.344, 5.747], [9.035, 6.769, 6.419], [1.346, 0.962, 8.609], [1.871, 3.304, 11.891], [5.825, 2.639, 12.988], [6.416, 5.857, 6.038], [0.521, 8.722, 10.313], [2.049, 9.017, 6.458], [7.127, 1.162, 9.393], [10.226, 0.905, 8.64], [6.944, 6.415, 10.114], [4.352, 7.884, 7.91], [3.193, 3.701, 6.567], [1.514, 6.387, 9.416], [6.509, 6.139, 11.681], [0.735, 9.336, 5.601], [3.147, 8.427, 10.091], [5.281, 5.015, 11.785], [9.304, 1.963, 7.806], [9.996, 1.339, 11.729], [8.743, 6.346, 7.992], [9.842, 10.011, 7.913], [1.8, 4.182, 13.206], [4.4, 3.028, 5.654], [8.355, 9.451, 10.168], [3.531, 5.275, 7.048], [5.524, 2.883, 10.342], [3.484, 2.951, 11.776], [7.236, 1.981, 5.902], [2.794, 10.474, 6.566], [9.833, 9.723, 6.313], [7.792, 6.409, 5.464], [2.273, 9.873, 14.845], [1.026, 1.893, 12.009], [3.943, 6.858, 6.674], [9.862, 1.204, 10.134], [7.516, 4.09, 9.086], [9.181, 7.68, 11.846], [2.828, 7.73, 5.86], [3.059, 2.506, 7.689], [2.815, 0.906, 7.918], [8.798, 2.229, 12.246], [1.154, 7.523, 18.051], [4.429, 2.082, 18.317], [9.59, 3.294, 14.556], [2.59, 8.029, 20.301], [0.922, 5.517, 23.542], [7.901, 7.526, 18.282], [3.055, 5.893, 16.577], [0.84, 1.704, 19.835], [2.674, 8.181, 22.437], [7.921, 5.517, 23.542], [9.799, 9.504, 17.3], [9.898, 4.899, 16.676], [7.923, 6.77, 21.958], [7.223, 0.018, 19.176], [9.672, 8.18, 22.44], [6.029, 2.614, 20.281], [7.92, 4.046, 22.154], [6.169, 2.93, 22.444], [0.921, 9.296, 22.154], [9.67, 4.369, 23.969], [7.923, 0.265, 23.548], [7.92, 1.519, 21.966], [4.335, 4.583, 17.487], [0.922, 0.264, 23.548], [6.176, 9.618, 23.969], [2.672, 4.367, 23.971], [0.522, 4.772, 14.809], [2.82, 2.654, 20.332], [7.924, 9.298, 22.15], [6.332, 7.912, 20.381], [7.803, 6.368, 19.83], [9.783, 0.436, 19.704], [6.167, 1.562, 23.92], [3.129, 9.032, 13.77], [2.67, 6.81, 23.909], [1.12, 6.552, 19.849], [6.172, 6.812, 23.911], [4.42, 5.517, 23.54], [4.341, 3.981, 19.329], [4.418, 4.044, 22.151], [9.67, 9.616, 23.972], [9.673, 1.56, 23.92], [10.512, 8.022, 16.096], [9.618, 7.967, 20.306], [8.775, 9.277, 18.962], [2.669, 1.557, 23.922], [2.672, 9.033, 18.305], [6.169, 4.372, 23.966], [4.206, 0.942, 19.825], [2.795, 5.438, 19.652], [4.427, 9.552, 19.192], [2.67, 2.927, 22.446], [0.921, 6.769, 21.956], [4.422, 6.77, 21.956], [2.674, 9.615, 23.967], [9.968, 5.457, 19.606], [9.674, 6.81, 23.914], [2.216, 0.316, 19.239], [7.772, 4.761, 18.614], [0.921, 1.517, 21.964], [2.087, 4.173, 15.899], [5.643, 5.534, 19.744], [9.67, 2.929, 22.445], [4.553, 7.231, 19.821], [4.419, 1.518, 21.964], [6.174, 8.181, 22.437], [0.662, 2.851, 18.231], [4.424, 0.264, 23.547], [4.426, 9.297, 22.153], [9.61, 2.903, 20.35], [7.898, 1.74, 19.741], [0.922, 4.044, 22.154], [7.829, 2.685, 14.018], [10.378, 5.791, 13.116], [7.872, 1.059, 14.782], [1.388, 6.614, 15.403], [7.574, 9.108, 13.756], [4.314, 6.105, 15.2], [4.264, 2.663, 15.7], [6.862, 5.95, 16.332], [9.878, 10.23, 12.172], [3.904, 0.281, 12.163], [6.456, 0.004, 11.78], [9.546, 4.036, 18.273], [3.899, 7.351, 17.895], [6.848, 3.706, 15.162], [2.629, 9.546, 16.425], [8.87, 7.498, 15.318], [3.31, 6.661, 13.011], [10.389, 1.282, 16.119], [8.521, 2.416, 17.943]]}, "run_times": ["melt and quench of 2 cells with the learned potential PET-MAD, 64 runs (163 atoms): 2,901 to 10,385 s each on 4 vCPUs (AMD EPYC, Intel Xeon).", "r²SCAN relaxation, 127 runs (163 atoms): 127 to 1,508 s each on 16 vCPUs (AMD EPYC, Intel Xeon).", "HSE06 single point, 4 runs (163 atoms): 476 to 915 s each on 16 vCPUs (AMD EPYC, Intel Xeon)."]}